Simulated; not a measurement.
{"formula": "Ca3LaCo8P8", "space_group": "P4/mmm", "property": "electric field gradients and quadrupole couplings", "method": {"name": "r²SCAN", "program": "dft", "known_error": "In our tests on 74 crystals, none a known magnet or with a U, 83 quadrupole couplings lay typically 10% from the measured ones, but small ones can be far off, and in four salts with nearly degenerate d orbitals Fe's Mössbauer splittings were mostly 1.6 to 3 times too large."}, "notes": ["The gradients are for atoms at rest. Vzz is the tensor's principal value of largest size. A coupling is the size of eQVzz/h, for the isotope's tabulated quadrupole moment Q (Stone, IAEA, INDC(NDS)-0833, 2021). A site's number counts its element's sites in the structure's order.", "The gradients are those of the magnetic state, whose order, uneven filling of the orbitals or slight distortion can give a site a gradient or an asymmetry that the structure's symmetry forbids. Where it makes a site's atoms differ, the largest is given. An NQR line leaves out the hyperfine field of that order, which would split it.", "The remaining notes are on the crystal's structure and ground state.", "r²SCAN puts the magnetic metals Cr, Fe and Co too low in energy beside many of their compounds, so one that has been made can seem unstable, most of all where that element is among its competing phases.", "r²SCAN can give a metal moments that are too large, or that the real one lacks, and can choose the wrong order."], "caution": "The crystal's structure or ground state is in some doubt; see the notes after the results.", "structure": {"cell": {"a": 3.836, "c": 19.719}, "sites": [["Ca", "1a", 0, 0, 0], ["Ca", "2h", 0.5, 0.5, 0.2417], ["La", "1b", 0, 0, 0.5], ["Co", "4i", 0, 0.5, 0.1208], ["Co", "4i", 0, 0.5, 0.362], ["P", "2g", 0, 0, 0.1769], ["P", "2g", 0, 0, 0.3062], ["P", "2h", 0.5, 0.5, 0.0647], ["P", "2h", 0.5, 0.5, 0.4176]], "relaxed_in": "r²SCAN", "starting_structure": "a guess, made by putting other elements into another crystal's structure, and relaxing or resizing it with learned potentials"}, "values": {"sites": {"Ca1": {"Vzz_1e21_V_per_m2": -0.98, "asymmetry": 0.0, "isotope": "43Ca", "quadrupole_coupling_size_MHz": 0.969, "highest_NQR_line_MHz": 0.208}, "Ca2": {"Vzz_1e21_V_per_m2": -0.91, "asymmetry": 0.0, "isotope": "43Ca", "quadrupole_coupling_size_MHz": 0.895, "highest_NQR_line_MHz": 0.192}, "La": {"Vzz_1e21_V_per_m2": -3.0, "asymmetry": 0.0, "isotope": "139La", "quadrupole_coupling_size_MHz": 14.9, "highest_NQR_line_MHz": 3.2}, "Co1": {"Vzz_1e21_V_per_m2": -2.16, "asymmetry": 0.02, "Vzz_axis": "along c", "isotope": "59Co", "quadrupole_coupling_size_MHz": 22.0, "highest_NQR_line_MHz": 4.71}, "Co2": {"Vzz_1e21_V_per_m2": -1.95, "asymmetry": 0.0, "Vzz_axis": "along c", "isotope": "59Co", "quadrupole_coupling_size_MHz": 19.8, "highest_NQR_line_MHz": 4.24}, "P1": {"Vzz_1e21_V_per_m2": 5.93, "asymmetry": 0.0}, "P2": {"Vzz_1e21_V_per_m2": 5.95, "asymmetry": 0.0}, "P3": {"Vzz_1e21_V_per_m2": 5.93, "asymmetry": 0.0}, "P4": {"Vzz_1e21_V_per_m2": 2.09, "asymmetry": 0.0}}}, "ground_state": {"method": "r²SCAN", "program": "dft", "energy_above_hull_meV_per_atom": 1, "magnetic_order": "ferromagnetic", "kind_of_order_is_decided_in_this_method": false}, "notes_on_the_results": {"notes": ["By Löwdin's projections, Co1's d orbitals hold 8.01 electrons, and dxy + dx²−y² − (dxz + dyz)/2 − dz² is −0.17, with z along the axis of Vzz; Co2's d orbitals hold 7.99 electrons, and dxy + dx²−y² − (dxz + dyz)/2 − dz² is −0.17, with z along the axis of Vzz. These counts move charge from anions to cations, so they compare only between sites with like neighbours, and to about 0.03 electron. A positive imbalance makes Vzz more positive, but uneven p orbitals, which aren't counted, often outweigh it.", "At Ca1, Ca2, La, P1, P2, P3 and P4, a coarser mesh of k-points may change the gradient by up to a quarter, or by 0.04 × 10²¹ V/m² where it is small.", "The remaining notes are on the crystal's structure and ground state.", "The magnetic order is undecided, since the lowest states are too close to rank with confidence."]}, "run_times": {"this_property": ["r²SCAN single point with electric field gradients, 2 runs (20 atoms, spin-polarised): 43 s (324 k-points) and 73 s (676 k-points) on 16 vCPUs (AMD EPYC).", "r²SCAN single point (20 atoms, 324 k-points, spin-polarised): 45 s on 16 vCPUs (AMD EPYC).", "Together these used 43 vCPU-minutes."]}}